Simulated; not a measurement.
{"formula": "La2CdGeO6", "space_group": "R-3", "property": "refractive index and optical absorption", "method": {"name": "r²SCAN by independent particles, moved to HSE06's gap, without excitons, local fields, phonons or spin–orbit coupling", "program": "dft", "known_error": "In our tests on 54 crystals with direct gaps over 1.2 eV, it missed the refractive index measured below the gap by 3% on average, while Abbe numbers were about a quarter too high, and absorption near the edge was often only half the measured."}, "notes": ["r²SCAN misplaces the f levels of La, so the transitions from or to them are unreliable.", "The remaining notes are on the crystal's structure and ground state.", "The gap in r²SCAN is typically 20 to 30% too narrow, by our tests."], "structure": {"cell": {"a": 5.781, "c": 13.502}, "sites": [["La", "6c", 0, 0, 0.2563], ["Cd", "3a", 0, 0, 0], ["Ge", "3b", 0, 0, 0.5], ["O", "18f", 0.04, 0.4304, 0.2476]], "relaxed_in": "r²SCAN", "starting_structure": "a calculated one from the Alexandria database"}, "values": {"refractive_index_at_long_wavelengths": 2.06, "electronic_permittivity": 4.26, "refractive_index_at_589_nm": 2.11, "refractive_index_at_589_nm_by_polarisation": {"across c": 2.13, "along c": 2.06}, "birefringence_at_long_wavelengths": 0.07, "birefringence_at_589_nm": 0.074, "abbe_number": 37, "onset_of_direct_absorption_at_1_per_μm_eV": 5.08, "onset_above_band_gap_eV": 0.33, "onset_of_direct_absorption_at_10_per_μm_eV": 5.54, "direct_absorption_at_589_nm_per_μm": 0, "efficiency_of_an_ideal_solar_cell_0.5_μm_thick_by_direct_absorption_percent": 0.0}, "ground_state": {"method": "r²SCAN", "program": "dft", "energy_above_hull_meV_per_atom": 52, "magnetic_order": "none"}, "notes_on_the_results": {"notes": ["Every transition is moved up by 0.94 eV, which makes the least direct gap 4.76 eV, as in HSE06. That is also its band gap, to within 0.02 eV.", "The transition across r²SCAN's least direct gap, at Γ, is forbidden or nearly so: its Kane energy 2|p|²/m is under 0.01 eV. The first transition at that point whose mean Kane energy is 1 eV or more lies 0.30 eV higher.", "Direct absorption that is under 1 per μm, but can still matter in a thick piece, begins at the least direct gap of 4.76 eV.", "Some polarisation reaches 1 per μm at 5.05 eV, and at 5.29 eV all of them do, a spread of 0.25 eV. By axis, it is first reached at 5.29 eV across c and 5.05 eV along c.", "Up to 12 eV, the mean ε₂, smoothed by 0.1 eV, has peaks of 4.2 at 6.4 eV and 6.0 at 8.6 eV.", "The onsets share the error of HSE06's gap. In our tests on crystals other than halides to which it gave 4 to 6 eV, HSE06 missed 14 measured band gaps by 0.4 eV on average, nearly always too narrow, and 28 edges of absorption by as much, either way."]}, "run_times": {"this_property": ["HSE06 single point with band energies (10 atoms, 50 k-points, bands at 3 k-points): 14 s on 16 vCPUs (Intel Xeon).", "r²SCAN single point with independent-particle optics (10 atoms, 5×5×5 k-mesh, 100 bands, k·p interpolation between the k-points): 24 s on 4 vCPUs (Intel Xeon).", "r²SCAN single point with independent-particle optics (10 atoms, 5×5×5 k-mesh, 1 k-point for the optics, 42 empty bands): 9 s on 4 vCPUs (Intel Xeon).", "Together these used 5.9 vCPU-minutes."]}}